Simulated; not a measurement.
{"what": "the Si 2p XPS line at a defect", "defect": "a vacancy of Si", "place": "3.4 Å into the Si from interface 1, the (001) interface of Si₀.₅Ge₀.₅ under Si", "stack": "Si₀.₅Ge₀.₅ on Si(001)", "series": ["XPS lines: the Si vacancy in a stack of Si₀.₅Ge₀.₅ on Si(001), by its depth at interface 1, the (001) interface of Si₀.₅Ge₀.₅ under Si"], "model": "The clean cell has 240 atoms and is 12.2 × 12.2 Å in the plane. It repeats 17 Å of Si₀.₅Ge₀.₅ and 16 Å of Si, with no vacuum. The cell is a coherent (001) superlattice of 17 Å of Si₀.₅Ge₀.₅ and 16 Å of Si, with Si's r²SCAN lattice constant in the plane (a = 5.444 Å). The Si₀.₅Ge₀.₅ is compressed by 1.9%. The alloy is quasi-random, with nearly its mean composition in each plane, and its band edges are those of a small cell that was chosen to match larger random ones'. It was built from the ideal lattices, and r²SCAN relaxed its atoms and, with the alloy ordered, its period.", "method": "XPS binding energies by ΔSCF in VASP 6.6.1, with plane waves to 420 eV and PAW potentials, in the screened hybrid HSE06, the meta-GGA r²SCAN and the GGA PBEsol, each self-consistent. A binding energy is the total energy with one core electron taken from one atom, less the ground state's, with the atoms held. The valence electrons relax about the hole. The hole is spherical and has no spin, and the other core electrons are frozen, so there are no multiplets, spin–orbit splittings, satellites or widths. The structures were relaxed beforehand in our DFT code's HSE06. The runs have the one k-point (¼, ¼, ¼). The electron leaves the cell, and the hole's periodic images are removed by this study's own solution of Komsa and Pasquarello's model, with the layers' calculated optical permittivities. That leaves a lone hole at its nearest interface, with the thick layer on each side going on for ever, and with any layer of under 8.5 Å between them as it is. No layer has free carriers. The defect has the lowest form that a search found near its site, from starts that were built by rule or proposed by learned potentials. It's named as it was built, and its bonds show what it became. Only a few of the added and near atoms have a hole. Most near ones were picked for a bond to an added atom or for the largest change of their potential in our DFT code, so they aren't typical. Each charge has the spin that a search for lower electronic states found in our DFT code, and keeps it with the hole. Of the charges that stayed at the defect, those given are up to three that HSE06 has lowest as the Fermi level crosses the gap of Si₀.₅Ge₀.₅, with the one at its top, and the neutral one of a bare O vacancy. None under −4 was tried, and those over +4 only for some impurities and added protons. The defect's own images are removed by that model too, with static permittivities, and its cell is lined up with the clean stack at the far atoms. The PAW files are Ge_d_GW and Si_GW. VASP's warning from BRMIX comes once, as a charged cell's run starts from neutral atoms' densities, and is harmless there. Where mixing didn't settle, a run went on by direct minimisation, and any error from FEXCP is that first try's.", "known_errors": "Against measurements, this study's HSE06 values (r²SCAN's at metals) were off on average by 0.32 eV (28.4%) in 55 shifts of atoms at interfaces or defects (with the right sign in 50 of the 51 of 0.3 eV or more), 0.33 eV (12.1%) in 16 shifts between layers (with the right sign in 16 of the 16 of 0.3 eV or more) and 0.42 eV (42% of a typical shift of 1 eV) in 38 lines counted from another element's or from a metal's Fermi level. Our marks are 25% with nine right signs in ten for each of the first two groups, and 0.5 eV for the third. By those, the first misses. Without GeO₂'s values, whose miss led us to change Ge's PAW file, the first group was 0.29 eV (26.6%) off, and the first misses. 49 more measured values have no calculated one. A measured peak's assignment to a bonding is itself often inferred, and some were measured on another shell, as Ga's and Ge's 3d. Of the shifts in the first two groups, Si's 36 were 0.20 eV (10.8%) off. As a test of the frozen core, HSE06's shifts between gas molecules were set against all-electron ΔSCF in PySCF: Si 2p was, on average over 5 shifts, 0.26 eV (12%) too large. In r²SCAN, a cell of twice the area moved six shifts in three clean stacks by up to 0.04 eV (4% of a shift of 1 eV), and a 4 × 4 mesh of k-points by up to 0.01. A shift between two layers includes this model's interface dipole. Its error can only be judged from the band offsets, which have the functional's own error too. In our DFT code's HSE06 its barrier for holes from Si₀.₅Ge₀.₅ into Si, as a mean over its interfaces, is 0.15 eV (42%) over one laboratory's measurement. Over this study's defects the size checks average 0.02, 0.03 and 0.07 eV at charges 0, ±1 and ±2 (about 9, 3 and 6% of the initial-state changes), though far-reaching forms have none. At ±3 and ±4, where few have one, the correction for the defect's images averages 0.4 eV (25%). No higher charge has one, so those are the least sure. ", "notes": ["With the defect in charge −1, a neighbouring Si has moved into the vacant site; Si138 has moved onto the site of Si143.", "The Fermi levels given are this cell's. With the changes of HSE06's energies in a cell of twice the area, another charge is the lowest over 13% of the gap.", "An unpaired electron splits the lines of the atoms that it lies on, and the values are of the mean.", "No value is given where it wasn't run, as r²SCAN's hole had drawn electrons into an empty level. That is so in HSE06 for Si148 in charge −1.", "No value is given where the hole pulls an empty level under the filled ones, and draws electrons into it, which sudden photoemission need not do. That is so in r²SCAN and PBEsol for Si148 in charge −1."], "conventions": "A shift is positive where the binding energy is higher, and counts from a layer's mean line in the clean stack: Si 2p from that of the Si₀.₅Ge₀.₅. A mean line is that of the layer's regular inner atoms, with their mean initial state and the mean screening of up to three of them. A shift's initial-state part is that of the core's Kohn–Sham level in the ground state, and its final-state part is the rest, which comes from how the hole is screened. Each binding energy is calculated as a difference from the same line in a gas, and put on an absolute scale by the measured Si 2p at 107.3 eV in SiH₄ (as given in Ozaki, arXiv:1607.05544, 2016). A shift uses no measured value. The valence edge of Si₀.₅Ge₀.₅ is its bulk's, at the layer's middle in the clean stack, in each functional's own bands, and a crystal's includes spin–orbit coupling. Its distance from this cell's last filled level is our DFT code's, with r²SCAN's for PBEsol. A measurement from the Fermi level is higher by that level's height over the edge. An IAO charge is an atom's charge in our DFT code's intrinsic atomic orbitals, in HSE06, without the hole. Atoms keep their numbers in the clean stack. A depth counts from the plane that divides two layers, which an interface's own atoms can lie on either side of. Interface 1 is the (001) interface of Si₀.₅Ge₀.₅ under Si. Interface 2 is the (001) interface of Si under Si₀.₅Ge₀.₅. Added atoms follow the last. A change is an atom's binding energy with the defect, less its own in the clean stack. Places in Å count from the defect's centre, with z across the layers. A size check is what a cell of twice the area, relaxed again, would add to a line's initial-state part, going by the potential at that atom in our DFT code's HSE06. The values don't include it.", "mean_lines_of_the_clean_stack": [{"line": "Si 2p", "layer": "Si₀.₅Ge₀.₅", "inner_atoms": 40, "of_which_a_hole_counts_in_the_mean": 1, "shift_eV": "the zero", "Si 2p binding energy from the valence edge of Si₀.₅Ge₀.₅, eV": {"HSE06": 99.62, "r²SCAN": 99.75, "PBEsol": 100.04}, "standard_deviation_of_their_initial_state_shifts_in_PBEsol_eV": 0.05, "slope_of_the_layer's_initial_state_shifts_along_z_in_PBEsol_eV_per_nm": 0.0, "part of the line that is screening by the other layers, in the continuum model, eV": 0.0}, {"line": "Si 2p", "layer": "Si", "inner_atoms": 80, "of_which_a_hole_counts_in_the_mean": 1, "shift_eV": {"HSE06": 0.0, "r²SCAN": 0.0, "PBEsol": 0.0}, "Si 2p binding energy from the valence edge of Si₀.₅Ge₀.₅, eV": {"HSE06": 99.62, "r²SCAN": 99.74, "PBEsol": 100.04}, "standard_deviation_of_their_initial_state_shifts_in_PBEsol_eV": 0.01, "slope_of_the_layer's_initial_state_shifts_along_z_in_PBEsol_eV_per_nm": 0.0, "part of the line that is screening by the other layers, in the continuum model, eV": 0.0}], "the_same_atoms_in_the_clean_stack": [{"atom": "Si133", "place": "2.1 Å into the Si from interface 1", "bonds_angstrom": {"Si126": 2.352, "Si150": 2.355, "Si143": 2.357, "Si122": 2.358}, "iao_charge": 0.0, "Si 2p shift, eV": {"HSE06": 0.0, "r²SCAN": -0.01, "PBEsol": -0.01}, "parts_of_PBEsol's_shift_eV": {"initial_state": -0.07, "final_state": 0.06}}, {"atom": "Si148", "place": "3.4 Å into the Si from interface 1", "bonds_angstrom": {"Si159": 2.354, "Si131": 2.356, "Si138": 2.357, "Si155": 2.358}, "iao_charge": 0.0, "Si 2p shift, eV": {"HSE06": 0.0, "r²SCAN": -0.01, "PBEsol": -0.01}, "parts_of_PBEsol's_shift_eV": {"initial_state": -0.07, "final_state": 0.06}}], "with_the_defect": [{"charge": "0", "net_spin_moment_mu_B": 0, "Fermi levels at which our DFT code's HSE06 has it lowest of the charges that stayed at the defect, in eV over the valence edge of Si₀.₅Ge₀.₅ where that layer comes nearest, in a gap of 0.73 eV": [0.0, 0.23], "place": "3.4 Å into the Si from interface 1", "atoms_with_a_hole": [{"atom": "Si133", "which": "2.1 Å from the defect's centre", "place": "2.4 Å into the Si from interface 1", "bonds_angstrom": {"Si122": 2.355, "Si150": 2.359, "Si126": 2.481}, "bond_angles_degrees": [100, 100, 107], "iao_charge": -0.02, "Si 2p shift, eV": {"HSE06": 0.01, "r²SCAN": -0.13, "PBEsol": -0.13}, "parts_of_PBEsol's_shift_eV": {"initial_state": 0.28, "final_state": -0.41}, "change_eV": {"HSE06": 0.01, "r²SCAN": -0.12, "PBEsol": -0.12}, "parts_of_PBEsol's_change_eV": {"initial_state": 0.36, "final_state": -0.48}, "size_check_eV": 0.04}, {"atom": "Si148", "which": "3.9 Å from the defect's centre", "place": "3.4 Å into the Si from interface 1", "bonds_angstrom": {"Si159": 2.34, "Si155": 2.353, "Si138": 2.359, "Si131": 2.361}, "iao_charge": 0.0, "Si 2p shift, eV": {"HSE06": -0.15, "r²SCAN": -0.19, "PBEsol": -0.19}, "parts_of_PBEsol's_shift_eV": {"initial_state": -0.18, "final_state": -0.01}, "change_eV": {"HSE06": -0.15, "r²SCAN": -0.17, "PBEsol": -0.17}, "parts_of_PBEsol's_change_eV": {"initial_state": -0.11, "final_state": -0.06}, "size_check_eV": 0.02}], "near_atoms_angstrom": {"Si158": [0.31, -1.72, 1.03], "Si138": [1.58, 0.81, -1.03], "Si153": [-0.3, 1.75, 1.04], "Si133": [-1.58, -0.8, -1.04], "Si126": [-2.25, 1.1, -2.49], "Si168": [2.26, -1.15, 2.5], "Si166": [-2.25, 1.17, 2.5], "Si128": [2.31, -1.07, -2.5], "Si162": [-1.25, -2.44, 2.65], "Si123": [1.2, 2.46, -2.67], "Si147": [1.17, -3.64, -0.03], "Si163": [1.25, 2.47, 2.66], "Si122": [-1.24, -2.47, -2.67], "Si150": [-3.64, -1.26, 0.01], "Si146": [-1.16, 3.67, -0.02], "Si148": [3.63, 1.29, 0.02], "Si173": [-1.81, -0.6, 4.0]}, "PBEsol's initial-state changes of the near atoms' lines, with no hole, eV": {"Si158 2p": 0.4, "Si138 2p": 0.38, "Si153 2p": 0.36, "Si133 2p": 0.36, "Si126 2p": 0.21, "Si168 2p": 0.21, "Si166 2p": 0.21, "Si128 2p": 0.22, "Si162 2p": -0.1, "Si123 2p": -0.11, "Si147 2p": -0.11, "Si163 2p": -0.12, "Si122 2p": -0.12, "Si150 2p": -0.11, "Si146 2p": -0.11, "Si148 2p": -0.11, "Si173 2p": -0.05}}, {"charge": "−1", "net_spin_moment_mu_B": 1, "hirshfeld_spins_in_dft's_HSE06": {"Si148": 0.41}, "Fermi levels at which our DFT code's HSE06 has it lowest of the charges that stayed at the defect, in eV over the valence edge of Si₀.₅Ge₀.₅ where that layer comes nearest, in a gap of 0.73 eV": [0.23, 0.34], "place": "3.4 Å into the Si from interface 1", "new_bonds_angstrom": {"Si133–Si138": 2.43, "Si138–Si153": 2.51, "Si138–Si158": 2.53}, "broken_bonds_angstrom": {"Si123–Si138": 2.76, "Si128–Si138": 2.86, "Si138–Si148": 3.38}, "atoms_with_a_hole": [{"atom": "Si133", "which": "2.3 Å from the defect's centre", "place": "2.0 Å into the Si from interface 1", "bonds_angstrom": {"Si126": 2.341, "Si122": 2.351, "Si150": 2.392, "Si138": 2.433}, "iao_charge": -0.01, "Si 2p shift, eV": {"HSE06": -0.34, "r²SCAN": -0.36, "PBEsol": -0.35}, "parts_of_PBEsol's_shift_eV": {"initial_state": -0.31, "final_state": -0.04}, "change_eV": {"HSE06": -0.34, "r²SCAN": -0.36, "PBEsol": -0.34}, "parts_of_PBEsol's_change_eV": {"initial_state": -0.24, "final_state": -0.1}, "size_check_eV": 0.02}, {"atom": "Si148", "which": "3.8 Å from the defect's centre", "place": "3.4 Å into the Si from interface 1", "bonds_angstrom": {"Si155": 2.34, "Si131": 2.343, "Si159": 2.349}, "bond_angles_degrees": [108, 108, 111], "iao_charge": -0.06, "size_check_eV": 0.03}], "near_atoms_angstrom": {"Si138": [0.47, 0.21, -0.59], "Si158": [0.72, -1.64, 1.12], "Si153": [-0.45, 1.78, 1.14], "Si133": [-1.68, -0.55, -1.42], "Si123": [1.03, 2.22, -2.4], "Si128": [2.27, -1.08, -2.39], "Si162": [-1.1, -2.33, 2.57], "Si166": [-2.3, 1.23, 2.59], "Si150": [-3.54, -1.16, -0.04], "Si168": [2.46, -1.2, 2.65], "Si163": [1.23, 2.45, 2.66], "Si148": [3.65, 1.21, 0.0], "Si147": [1.27, -3.63, -0.02], "Si126": [-2.45, 1.23, -2.74], "Si122": [-1.25, -2.45, -2.74], "Si146": [-1.21, 3.7, 0.01], "Si173": [-1.76, -0.58, 4.0]}, "PBEsol's initial-state changes of the near atoms' lines, with no hole, eV": {"Si138 2p": 0.54, "Si158 2p": -0.16, "Si153 2p": -0.21, "Si133 2p": -0.24, "Si123 2p": -0.17, "Si128 2p": -0.25, "Si162 2p": -0.08, "Si166 2p": -0.1, "Si150 2p": -0.12, "Si168 2p": -0.26, "Si163 2p": -0.26, "Si148 2p": -0.25, "Si147 2p": -0.31, "Si126 2p": -0.33, "Si122 2p": -0.33, "Si146 2p": -0.33, "Si173 2p": -0.19}}, {"charge": "−2", "net_spin_moment_mu_B": 0, "Fermi levels at which our DFT code's HSE06 has it lowest of the charges that stayed at the defect, in eV over the valence edge of Si₀.₅Ge₀.₅ where that layer comes nearest, in a gap of 0.73 eV": [0.34, 0.73], "place": "3.4 Å into the Si from interface 1", "new_bonds_angstrom": {"Si138–Si153": 2.64, "Si138–Si158": 2.62}, "broken_bonds_angstrom": {"Si138–Si148": 2.67}, "atoms_with_a_hole": [{"atom": "Si133", "which": "2.1 Å from the defect's centre", "place": "2.0 Å into the Si from interface 1", "bonds_angstrom": {"Si126": 2.352, "Si122": 2.358, "Si150": 2.424}, "bond_angles_degrees": [100, 101, 108], "iao_charge": -0.11, "Si 2p shift, eV": {"HSE06": -0.92, "r²SCAN": -0.91, "PBEsol": -0.78}, "parts_of_PBEsol's_shift_eV": {"initial_state": -0.66, "final_state": -0.12}, "change_eV": {"HSE06": -0.92, "r²SCAN": -0.9, "PBEsol": -0.77}, "parts_of_PBEsol's_change_eV": {"initial_state": -0.59, "final_state": -0.18}, "size_check_eV": 0.03}, {"atom": "Si148", "which": "3.5 Å from the defect's centre", "place": "3.4 Å into the Si from interface 1", "bonds_angstrom": {"Si159": 2.355, "Si155": 2.358, "Si131": 2.425}, "bond_angles_degrees": [100, 101, 108], "iao_charge": -0.12, "Si 2p shift, eV": {"HSE06": -0.91, "r²SCAN": -0.9, "PBEsol": -0.76}, "parts_of_PBEsol's_shift_eV": {"initial_state": -0.63, "final_state": -0.13}, "change_eV": {"HSE06": -0.91, "r²SCAN": -0.88, "PBEsol": -0.75}, "parts_of_PBEsol's_change_eV": {"initial_state": -0.56, "final_state": -0.19}, "size_check_eV": 0.01}], "near_atoms_angstrom": {"Si138": [0.91, 0.3, -0.67], "Si158": [0.77, -1.61, 1.11], "Si153": [-0.38, 1.76, 1.11], "Si133": [-1.53, -0.51, -1.38], "Si123": [1.04, 2.22, -2.46], "Si128": [2.23, -1.11, -2.45], "Si148": [3.35, 1.12, 0.01], "Si162": [-1.07, -2.31, 2.55], "Si166": [-2.26, 1.24, 2.55], "Si150": [-3.48, -1.14, -0.08], "Si126": [-2.44, 1.2, -2.7], "Si147": [1.27, -3.63, 0.0], "Si163": [1.23, 2.47, 2.69], "Si168": [2.48, -1.22, 2.68], "Si122": [-1.26, -2.43, -2.72], "Si146": [-1.22, 3.67, 0.02], "Si173": [-1.75, -0.57, 3.98]}, "PBEsol's initial-state changes of the near atoms' lines, with no hole, eV": {"Si138 2p": 0.44, "Si158 2p": -0.5, "Si153 2p": -0.56, "Si133 2p": -0.59, "Si123 2p": -0.49, "Si128 2p": -0.52, "Si148 2p": -0.56, "Si162 2p": -0.25, "Si166 2p": -0.28, "Si150 2p": -0.3, "Si126 2p": -0.54, "Si147 2p": -0.52, "Si163 2p": -0.54, "Si168 2p": -0.53, "Si122 2p": -0.56, "Si146 2p": -0.51, "Si173 2p": -0.37}}], "agreement_of_the_functionals_on_the_changes": {"margin": 0.1, "all methods": {"on_each_atom's_sign": {"agree": 4, "disagree": 0, "too_close_to_tell": 1}, "on_each_pair's_order": {"agree": 8, "disagree": 0, "too_close_to_tell": 2}}, "r²SCAN against HSE06": {"on_each_atom's_sign": {"agree": 4, "disagree": 0, "too_close_to_tell": 1}, "on_each_pair's_order": {"agree": 8, "disagree": 0, "too_close_to_tell": 2}, "mean_difference": -0.024, "mean_absolute_difference_as_percent_of_the_mean_size": 9.4, "mean_absolute_difference_in_changes_between_atoms_as_percent_of_their_mean_size": 13.7}, "PBEsol against HSE06": {"on_each_atom's_sign": {"agree": 4, "disagree": 0, "too_close_to_tell": 1}, "on_each_pair's_order": {"agree": 8, "disagree": 0, "too_close_to_tell": 2}, "mean_difference": 0.032, "mean_absolute_difference_as_percent_of_the_mean_size": 19.7, "mean_absolute_difference_in_changes_between_atoms_as_percent_of_their_mean_size": 28.6}}, "median minutes for one hole on 32 CPUs, with each functional starting from the last one's orbitals": {"PBEsol": 6.2, "r²SCAN": 8.3, "HSE06": 47.9}, "run_times": ["single points of the ground state in VASP, in PBEsol, then r²SCAN, then HSE06, 4 runs (239 to 240 atoms): 4,144 to 10,321 s each on 32 vCPUs (AMD EPYC).", "single points with a core hole in VASP, in PBEsol, then r²SCAN, then HSE06, 9 runs (239 to 240 atoms): 2,484 to 5,473 s each on 32 vCPUs (AMD EPYC, Intel Xeon).", "single points with a core hole in VASP, in PBEsol, then r²SCAN (239 atoms): 1,854 s on 32 vCPUs (AMD EPYC)."]}